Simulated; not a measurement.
{"formula": "Cs2Mg(SCN)4·2H2O", "space_group": "C2/c", "property": "phonon spectrum", "method": {"name": "harmonic phonons by finite displacements in r²SCAN+rVV10", "program": "The DFT code for the forces and phonopy 4.13 for the interpolation, with our own scripts for the force constants and sums", "known_error": "In our tests of r²SCAN on insulators without moments, the highest optical frequency at Γ, without any longitudinal shift, was typically 1.3% from the measured one (91 crystals) and the entropy at 298 K 1.2% (62), with nine in ten within about 6 and 4%, but one soft polar mode was 30% too low."}, "notes": ["The force constants are from frozen waves at 6 distinct wavevectors, on a superlattice that is at least 19 Å across.", "The LO–TO splitting is from Born charges and ε∞ found by perturbation theory with r²SCAN.", "The optical frequencies at Γ are without the shift of the longitudinal modes.", "The sums over the modes are given whether or not the crystal survives to each temperature, and leave out anharmonicity and thermal expansion.", "An instability between the calculated wavevectors could be missed, as could a weak one to a uniform strain.", "The Debye temperature is that of a Debye spectrum with the same mean frequency, and can lie far from the usual one, which rests on the sound waves.", "The dispersion's lines are in the reciprocal axes of the conventional cell, and run from Γ up to the wave that doubles the primitive cell. A point with * is interpolated, which is least sure for the lowest branches, and can make a real mode imaginary. At ζ = 0 the longitudinal modes have their shift for that direction. Only the lowest and the highest modes are listed, and … stands for the rest.", "Wavevectors q are in the reciprocal axes of the conventional cell.", "The remaining notes are on the crystal's structure and ground state.", "The gap in r²SCAN+rVV10 is typically 20 to 30% too narrow, by our tests."], "caution": "Some of these results are doubtful; see the notes after them.", "values": {"has_imaginary_modes": null, "highest_frequency_cm-1": 3742, "optical_frequencies_at_gamma_cm-1": [38, 44, 45, 49, 51, 53, 54, 54, 55, 55, 58, 61, 72, 74, 74, 74, 75, 81, 83, 89, 90, 90, 96, 100, 103, 104, 105, 106, 108, 111, 112, 113, 121, 121, 123, 132, 132, 137, 140, 142, 144, 155, 156, 157, 165, 168, 170, 171, 186, 190, 191, 202, 206, 208, 213, 222, 225, 227, 227, 289, 293, 303, 306, 334, 347, 352, 371, 385, 391, 407, 422, 471, 478, 481, 483, 487, 488, 491, 492, 492, 494, 502, 506, 506, 506, 506, 506, 507, 513, 603, 604, 605, 624, 638, 644, 823, 824, 827, 829, 844, 845, 849, 851, 1594, 1601, 1605, 1606, 2103, 2109, 2111, 2118, 2125, 2130, 2131, 2133, 3526, 3527, 3528, 3532, 3737, 3738, 3738, 3738], "highest_longitudinal_frequency_at_gamma_cm-1": 3742, "frequencies_at_zone_boundary_cm-1": {"q = (1, 0, 0)": [17, 27, 35, 36, 37, 40, 41, 48, 49, 54, 55, 59, 60, 62, 63, 68, 73, 75, 76, 81, 82, 86, 88, 94, 94, 95, 96, 99, 103, 107, 108, 109, 109, 110, 116, 120, 121, 129, 130, 133, 140, 141, 147, 148, 150, 156, 161, 164, 165, 168, 172, 184, 186, 192, 202, 203, 210, 215, 222, 222, 227, 229, 290, 293, 307, 311, 340, 347, 350, 354, 391, 394, 414, 448, 469, 482, 483, 483, 486, 488, 491, 491, 493, 495, 503, 503, 504, 505, 508, 511, 511, 518, 598, 611, 614, 617, 639, 642, 823, 825, 827, 828, 844, 846, 850, 851, 1594, 1603, 1603, 1609, 2107, 2110, 2110, 2120, 2121, 2126, 2127, 2150, 3524, 3525, 3529, 3537, 3737, 3738, 3738, 3740], "q = (1/2, 1/2, 0)": [24, 33, 35, 39, 43, 44, 46, 47, 52, 52, 53, 56, 57, 61, 62, 66, 67, 70, 73, 82, 83, 84, 86, 90, 93, 93, 98, 103, 104, 106, 106, 108, 110, 112, 118, 122, 123, 126, 128, 134, 137, 141, 145, 150, 152, 157, 159, 161, 164, 173, 175, 184, 187, 194, 203, 204, 210, 213, 222, 224, 225, 229, 290, 293, 304, 310, 340, 347, 350, 370, 387, 393, 412, 440, 474, 476, 483, 487, 489, 489, 491, 492, 492, 494, 498, 502, 506, 506, 506, 507, 511, 521, 603, 608, 610, 625, 639, 644, 823, 825, 827, 828, 844, 846, 849, 851, 1597, 1598, 1605, 1607, 2107, 2107, 2111, 2119, 2121, 2132, 2132, 2146, 3525, 3527, 3533, 3534, 3737, 3737, 3740, 3740], "q = (0, 0, 1/2)": [27, 27, 39, 39, 44, 44, 49, 49, 52, 52, 53, 53, 56, 56, 68, 68, 72, 72, 79, 79, 87, 87, 88, 88, 93, 93, 96, 96, 102, 102, 104, 104, 111, 111, 115, 115, 126, 126, 134, 134, 139, 139, 150, 150, 152, 152, 162, 162, 164, 164, 182, 182, 191, 191, 203, 203, 213, 213, 226, 226, 229, 229, 291, 291, 306, 306, 340, 340, 366, 366, 393, 393, 416, 416, 476, 476, 487, 487, 488, 488, 490, 490, 494, 494, 500, 500, 506, 506, 506, 506, 514, 514, 604, 604, 617, 617, 641, 641, 824, 824, 828, 828, 845, 845, 851, 851, 1597, 1597, 1608, 1608, 2106, 2106, 2112, 2112, 2129, 2129, 2135, 2135, 3526, 3526, 3531, 3531, 3738, 3738, 3739, 3739], "q = (1/2, 1/2, 1/2)": [32, 32, 37, 38, 43, 45, 47, 49, 51, 52, 54, 57, 57, 61, 65, 67, 72, 72, 74, 79, 81, 81, 87, 88, 94, 95, 97, 97, 100, 103, 103, 105, 112, 114, 119, 121, 125, 127, 131, 134, 139, 140, 148, 149, 156, 157, 160, 162, 163, 170, 177, 182, 191, 191, 203, 203, 213, 214, 224, 224, 225, 227, 291, 291, 305, 311, 339, 348, 356, 360, 389, 390, 426, 429, 472, 479, 483, 483, 487, 488, 491, 491, 492, 494, 503, 503, 504, 504, 509, 510, 510, 513, 600, 606, 611, 621, 640, 642, 823, 824, 828, 828, 845, 845, 851, 851, 1594, 1602, 1604, 1608, 2107, 2108, 2112, 2116, 2125, 2125, 2137, 2142, 3525, 3526, 3529, 3538, 3737, 3738, 3739, 3741], "q = (1, 0, 1/2)": [32, 32, 38, 38, 40, 40, 46, 46, 51, 51, 59, 59, 63, 63, 67, 67, 75, 75, 76, 76, 81, 81, 84, 84, 93, 93, 94, 94, 99, 99, 108, 108, 115, 115, 123, 123, 126, 126, 132, 132, 139, 139, 149, 149, 154, 154, 161, 161, 165, 165, 179, 179, 190, 190, 202, 202, 212, 212, 224, 224, 227, 227, 291, 291, 309, 309, 347, 347, 354, 354, 389, 389, 429, 429, 474, 474, 486, 486, 488, 488, 492, 492, 496, 496, 501, 501, 505, 505, 506, 506, 517, 517, 606, 606, 615, 615, 641, 641, 824, 824, 827, 827, 845, 845, 851, 851, 1598, 1598, 1605, 1605, 2106, 2106, 2117, 2117, 2121, 2121, 2144, 2144, 3525, 3525, 3533, 3533, 3738, 3738, 3739, 3739]}, "dispersion_cm-1": {"(ζ, 0, 0)": {"ζ = 0": [0, 0, 0, 39, 44, 45, 49, 51, 54, 54, 54, 55, 55, 58, 61, 72, 74, "…", 3527, 3528, 3532, 3737, 3738, 3738, 3738], "ζ = 1/2*": [24, 26, 32, 41, 42, 42, 44, 44, 48, 54, 55, 56, 61, 62, 63, "…", 3533, 3737, 3738, 3738, 3740], "ζ = 1": [17, 27, 35, 36, 37, 40, 41, 48, 49, 54, 55, 59, 60, 62, 63, "…", 3537, 3737, 3738, 3738, 3740]}, "(0, ζ, 0)": {"ζ = 0": [0, 0, 0, 38, 44, 45, 49, 51, 53, 54, 54, 55, 55, 58, 61, 73, 74, 74, "…", 3544, 3737, 3738, 3738, 3742], "ζ = 1/2*": [4, 23, 39, 40, 41, 42, 49, 50, 50, 51, 55, 56, 58, 59, 61, "…", 3541, 3737, 3738, 3740, 3740], "ζ = 1": [17, 27, 35, 36, 37, 40, 41, 48, 49, 54, 55, 59, 60, 62, 63, "…", 3537, 3737, 3738, 3738, 3740]}, "(0, 0, ζ)": {"ζ = 0": [0, 0, 0, 39, 44, 45, 49, 51, 53, 54, 54, 55, 56, 58, 61, 72, 74, "…", 3528, 3532, 3737, 3738, 3738, 3740], "ζ = 1/4*": [15, 20, 31, 36, 45, 46, 48, 49, 51, 52, 55, 56, 56, 60, 60, "…", 3532, 3737, 3738, 3739, 3739], "ζ = 1/2": [27, 27, 39, 39, 44, 44, 49, 49, 52, 52, 53, 53, 56, 56, 68, 68, 72, 72, 79, 79, 87, 87, 88, 88, 93, 93, 96, 96, 102, 102, "…", 2135, 2135, 3526, 3526, 3531, 3531, 3738, 3738, 3739, 3739]}}, "density_of_states": {"bin_width_cm-1": 200, "percent_of_modes": [43, 14, 16, 5, 6, 0, 0, 1, 2, 0, 6, 0, 0, 0, 0, 0, 0, 3, 3]}, "mean_frequency_cm-1": 661, "mean_frequency_by_element_cm-1": {"Cs": 57, "Mg": 303, "C": 760, "O": 376, "N": 554, "H": 1638, "S": 222}, "debye_temperature_of_the_mean_frequency_K": 1267, "widest_gap_cm-1": 1374, "branch_groups": [{"branches": 54, "range_cm-1": [0, 194], "kinetic_energy_percent": {"S": 35, "Cs": 22, "N": 18, "O": 12}}, {"branches": 8, "range_cm-1": [202, 238], "kinetic_energy_percent": {"N": 51, "O": 19, "C": 16}}, {"branches": 2, "range_cm-1": [289, 293], "kinetic_energy_percent": {"O": 80, "H": 11}}, {"branches": 2, "range_cm-1": [303, 312], "kinetic_energy_percent": {"Mg": 67, "H": 12, "S": 10}}, {"branches": 8, "range_cm-1": [334, 459], "kinetic_energy_percent": {"H": 41, "Mg": 36, "O": 16}}, {"branches": 18, "range_cm-1": [469, 535], "kinetic_energy_percent": {"C": 64, "N": 19, "H": 10}}, {"branches": 4, "range_cm-1": [598, 630], "kinetic_energy_percent": {"H": 92}}, {"branches": 2, "range_cm-1": [638, 646], "kinetic_energy_percent": {"H": 93}}, {"branches": 4, "range_cm-1": [823, 829], "kinetic_energy_percent": {"S": 40, "N": 39, "C": 21}}, {"branches": 4, "range_cm-1": [844, 851], "kinetic_energy_percent": {"N": 40, "S": 38, "C": 21}}, {"branches": 4, "range_cm-1": [1594, 1609], "kinetic_energy_percent": {"H": 92}}, {"branches": 8, "range_cm-1": [2103, 2150], "kinetic_energy_percent": {"C": 60, "N": 39}}, {"branches": 4, "range_cm-1": [3524, 3544], "kinetic_energy_percent": {"H": 95}}, {"branches": 4, "range_cm-1": [3737, 3742], "kinetic_energy_percent": {"H": 94}}], "zero_point_energy_meV_per_atom": 122.8, "vibrational_free_energy_meV_per_atom": {"50 K": 122, "100 K": 119, "200 K": 104, "298 K": 83, "600 K": -16, "1000 K": -196}, "vibrational_entropy_J_per_K_mol_atoms": {"50 K": 3.9, "100 K": 9.4, "200 K": 18.0, "298 K": 24.4, "600 K": 37.5, "1000 K": 48.3}, "isochoric_heat_capacity_J_per_K_mol_atoms": {"50 K": 5.9, "100 K": 10.1, "200 K": 14.7, "298 K": 17.1, "600 K": 20.3, "1000 K": 22.0}, "isochoric_specific_heat_at_298_K_J_per_g_K": 0.643, "mean_on_site_force_constant_N_per_m": {"Cs": 32, "Mg": 156, "C": 761, "O": 588, "N": 609, "H": 278, "S": 224}, "rms_displacement_along_one_axis_at_298_K_Å": null, "rms_displacement_along_one_axis_at_0_K_Å": null, "rms_displacement_by_axis_at_298_K_Å": null}, "structure": {"cell": {"a": 15.512, "b": 11.355, "c": 11.187, "beta": 133.22}, "sites": [["Cs", "8f", 0.1472, 0.3679, 0.1597], ["Mg", "4a", 0, 0, 0], ["C", "8f", 0.0973, 0.2413, 0.4668], ["C", "8f", 0.2422, 0.1211, 0.117], ["O", "8f", 0.1078, 0.0525, 0.7471], ["N", "8f", 0.0553, 0.1512, 0.4578], ["N", "8f", 0.1484, 0.0911, 0.0616], ["H", "8f", 0.108, 0.1349, 0.772], ["H", "8f", 0.1119, 0.0067, 0.8238], ["S", "8f", 0.1267, 0.3417, 0.8045], ["S", "8f", 0.1523, 0.3674, 0.4817]], "relaxed_in": "r²SCAN+rVV10", "starting_structure": "a calculated one from the Materials Cloud three-dimensional crystals database, as copied in the data set Massive Atomic Diversity"}, "ground_state": {"method": "r²SCAN+rVV10", "program": "dft", "energy_above_hull_meV_per_atom": 99, "magnetic_order": "none"}, "notes_on_the_results": {"notes": ["The zone's boundary is listed only where a wave doubles the cell. The softest mode there has 44% of its kinetic energy on Cs, 21% on S and 12% on N. H moves furthest.", "A mode at Γ or on the zone's boundary is too soft, beside the calculation's noise, to be sure of its frequency or that it's real, so the displacements are unsettled and may be far off, and the sums at 50 to 200 K are less sure than the rest."]}, "run_times": {"this_property": ["r²SCAN+rVV10 single point, 294 runs: from 7 s (42 atoms, 16 k-points) to 65 s (84 atoms, 8 k-points) on 16 vCPUs, summing to 2.3 h.", "r²SCAN DFPT permittivity and Born charges with their ground state (42 atoms, 16 k-points, further k-points of its own for the field's response): 47 s on 16 vCPUs (Intel Xeon).", "phonopy, phonon spectrum and thermal properties from given force constants (42 atoms): 18 s on 4 vCPUs (AMD EPYC).", "phonopy, phonon density of states from given force constants (42 atoms): 7 s on 4 vCPUs (AMD EPYC).", "phonopy, phonon dispersion from given force constants (42 atoms): 3 s on 4 vCPUs (AMD EPYC).", "Together these used 37 vCPU-hours."]}}